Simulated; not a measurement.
{"formula": "KHoBeF6", "space_group": "P2_1/m", "property": "electric field gradients and quadrupole couplings", "method": {"name": "r²SCAN", "program": "our DFT code", "known_error": "In our tests on 74 crystals, 83 quadrupole couplings of various elements lay typically 10% from the measured ones, and within 25% four times in five, though small ones can be far off."}, "notes": ["The gradients are for atoms at rest. Vzz is the tensor's principal value of largest size. A coupling is the size of eQVzz/h, for the isotope's tabulated quadrupole moment Q (Stone, IAEA, INDC(NDS)-0833, 2021). A site's number counts its element's sites in the structure's order.", "Any hyperfine field from the 4f moments of Ho is left out.", "The remaining notes are on the crystal's structure and ground state.", "Ho is calculated as trivalent, with its 4f electrons held in the core, so their moment and levels are left out. Its PAW file is pslibrary's, regenerated with an added f projector that was set by agreement with VASP.", "The gap in r²SCAN is usually too narrow, but the 4f levels that are left out, above all Pr's and Tb's, can really lie inside a wide gap, and make the real one narrower still."], "structure": {"cell": {"a": 6.29, "b": 5.781, "c": 6.936, "beta": 112.89}, "sites": [["K", "2e", 0.0701, 0.25, 0.2078], ["Ho", "2e", 0.3867, 0.25, 0.8212], ["Be", "2e", 0.7668, 0.25, 0.5357], ["F", "2e", 0.5509, 0.25, 0.5856], ["F", "2e", 0.9878, 0.25, 0.7413], ["F", "4f", 0.2291, 0.5351, 0.5964], ["F", "4f", 0.3202, 0.5019, 0.0377]], "relaxed_in": "r²SCAN", "starting_structure": "a calculated one from the Materials Project"}, "values": {"sites": {"K": {"Vzz_1e21_V_per_m2": 0.72, "asymmetry": 0.78, "Vzz_axis": "at 75° to its shortest bond (to F)", "isotope": "39K", "quadrupole_coupling_size_MHz": 1.05, "highest_NQR_line_MHz": 0.577}, "Ho": {"Vzz_1e21_V_per_m2": null}, "Be": {"Vzz_1e21_V_per_m2": -0.087, "asymmetry": 0.76, "isotope": "9Be", "quadrupole_coupling_size_MHz": 0.111, "highest_NQR_line_MHz": 0.061}, "F1": {"Vzz_1e21_V_per_m2": 7.61, "asymmetry": 0.3}, "F2": {"Vzz_1e21_V_per_m2": 6.55, "asymmetry": 0.17}, "F3": {"Vzz_1e21_V_per_m2": 7.39, "asymmetry": 0.31}, "F4": {"Vzz_1e21_V_per_m2": 2.24, "asymmetry": 0.09}}}, "ground_state": {"method": "r²SCAN", "program": "our DFT code", "energy_above_hull_meV_per_atom": 0, "magnetic_order_without_4f_moments": "none"}, "notes_on_the_results": {"notes": ["In 10²¹ V/m², Vzz comes out as +8.93 (asymmetry 0.73) at Ho. That isn't given as a value, since the 4f electrons are frozen as a round shell, which leaves out their own gradient."]}, "run_times": {"this_property": ["Our DFT code, r²SCAN single point with electric field gradients (18 atoms, 160 k-points): 7 s on 16 vCPUs (AMD EPYC)."]}}